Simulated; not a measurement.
{"formula": "LaPt2Al2", "space_group": "P4/nmm", "property": "orbital make-up of the electronic states", "method": {"name": "r²SCAN, with Löwdin's projections of the states", "program": "our DFT code", "known_error": "In our tests on 61 crystals, our DFT code and VASP agreed within 0.05 eV on a centre and 1 point on a share nine times in ten, but another choice of orbitals often changes a share by 10 to 60% of itself, and typically moves a centre by 0.1 eV, or by 0.3 for an early metal's d and 0.7 for a metal's p."}, "notes": ["Our DFT code projects the states on free atoms' orbitals, made orthogonal by Löwdin's method, and our own script averages over energy, so counts and shares are approximate.", "A shell's centre is the mean energy of the middle 80% of its filled states, over all its element's atoms, and its marks are the means around their 10% and 90% points. Its count includes its share of the bonds, so a formally empty shell has one too.", "Energies are from the Fermi level, and states are counted down to −12 eV, or −17 for La 5d and Al 3p. A shell may have gaps between its marks, so its centre is a mean and needn't be a level. Weight in a distant band can pull a mark far out, and the centre too.", "Densities of states are of both spins, and are converged to about 5%, except beside narrow peaks and in dips. Those at the Fermi level are averaged over about 0.1 eV, so beside a steep edge they take in its tail.", "The rest of the states lies in shells that aren't named, such as most elements' outer s, or in no orbital, as between the atoms. Most metals' empty p shells aren't projected on, so their neighbours' counts and shares take in part of that weight.", "The d shell of La is wide enough to take in part of the neighbours' states, so its weight in the filled states and at the Fermi level can be too high.", "The f shell of La is empty in the free atom, so its count is mixed in from other states, and its weight in the filled states and at the Fermi level depends much on the projection.", "These states are calculated without spin–orbit coupling, which would split Pt 5d."], "caution": "The crystal's structure or ground state is in some doubt; see the notes after the results.", "values": {"filled_shells": {"La 5d": {"electrons_per_atom": 2.1, "centre_eV": -2.66, "lower_mark_eV": -6.5, "upper_mark_eV": -0.2}, "La 4f": {"electrons_per_atom": 0.2, "centre_eV": -2.16, "lower_mark_eV": -4.9, "upper_mark_eV": -0.1}, "Pt 5d": {"electrons_per_atom": 9.0, "centre_eV": -3.79, "lower_mark_eV": -5.3, "upper_mark_eV": -2.4}, "Al 3p": {"electrons_per_atom": 2.1, "centre_eV": -3.25, "lower_mark_eV": -6.6, "upper_mark_eV": -0.3}}, "states_at_the_fermi_level_per_eV_per_atom": 0.75, "mean_states_per_eV_per_atom_in_ranges_from_the_fermi_level": {"−1.5 to 0 eV": 0.47, "−0.3 to 0 eV": 0.81, "0 to 0.3 eV": 0.63, "0 to 1.5 eV": 0.48}, "shares_at_the_fermi_level_percent": {"Al 3p": 37, "La 5d": 28, "Pt 5d": 19, "La 4f": 3, "the rest": 14}, "states_at_the_fermi_level_per_eV_per_atom_of_its_element": {"La 5d": 1.04, "La 4f": 0.12, "Pt 5d": 0.36, "Al 3p": 0.69}}, "structure": {"origin_choice": 2, "cell": {"a": 4.361, "c": 10.256}, "sites": [["La", "2c", 0.25, 0.25, 0.2502], ["Pt", "2a", 0.75, 0.25, 0], ["Pt", "2c", 0.25, 0.25, 0.6314], ["Al", "2b", 0.75, 0.25, 0.5], ["Al", "2c", 0.25, 0.25, 0.8759]], "relaxed_in": "r²SCAN", "starting_structure": "a calculated one from the Alexandria database"}, "ground_state": {"method": "r²SCAN", "program": "our DFT code", "energy_above_hull_meV_per_atom": 13, "magnetic_order": "none"}, "notes_on_the_results": {"notes": ["Within 1.5 eV of the Fermi level the density of states, per eV and atom and averaged over about 0.1 eV, is highest (0.83) at −0.15 eV. It stays above half of that from −0.58 to +0.83 eV. Within 1.5 eV of the Fermi level it is lowest (0.21) at −1.35 eV.", "The remaining notes are on the crystal's structure and ground state.", "The crystal lies 13 meV per atom above another structure of this formula, one from Alexandria in space group I4/mmm."]}, "run_times": {"this_property": ["Our DFT code, r²SCAN single point with density of states (10 atoms, 256 k-points, 1,575-point k-mesh for the density of states): 15 s on 16 vCPUs (AMD EPYC)."]}}